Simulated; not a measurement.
{"formula": "TaMoS4", "space_group": "Cm", "property": "Bader charges", "method": {"name": "r²SCAN+rVV10, with Bader's analysis of the density", "program": "our DFT code", "known_error": "In our tests on over 100 crystals, our DFT code's and VASP's mean charges of an element differed by 0.01 e in the median, and by about 0.3 e at most, in perchlorates, where our DFT code's match a calculation with all the electrons."}, "notes": ["Sites are numbered by element in the order of the structure's list, and are given only where an element's atoms differ by 0.05 e or more.", "A Bader charge is not an oxidation state: in a salt it's usually smaller, and in an alloy it also counts how the atoms share the space.", "Our own script averages the atoms' charges, and gives any maximum of the density on a bond between two like atoms of a non-metal or metalloid to those atoms.", "The values leave out spin–orbit coupling.", "The remaining notes are on the crystal's structure and ground state.", "With spin–orbit coupling a gap in r²SCAN+rVV10 is usually too narrow, so it needn't be nearer the real one than the gap without.", "r²SCAN+rVV10 can choose the wrong magnetic order, or give one to a crystal that really has none."], "caution": "The crystal's structure or ground state is in some doubt; see the notes after the results.", "values": {"mean_charges_e": {"Ta": 1.89, "Mo": 1.3, "S": -0.8}, "charges_of_unlike_sites_e": {"S1": -0.76, "S2": -0.84, "S3": -0.84, "S4": -0.76}, "mean_basin_volumes_Å3": {"Ta": 12.1, "Mo": 12.9, "S": 21.8}}, "structure": {"cell": {"a": 12.321, "b": 3.263, "c": 5.657, "beta": 98.88}, "sites": [["Ta", "2a", 0, 0, 0], ["Mo", "2a", 0.5001, 0, 0.4912], ["S", "2a", 0.1255, 0, 0.7007], ["S", "2a", 0.372, 0, 0.121], ["S", "2a", 0.6284, 0, 0.2073], ["S", "2a", 0.875, 0, 0.6165]], "relaxed_in": "r²SCAN+rVV10", "starting_structure": "a calculated one from the Alexandria database"}, "ground_state": {"method": "r²SCAN+rVV10", "program": "our DFT code", "energy_above_hull_meV_per_atom": 9, "magnetic_order": "antiferromagnetic"}, "notes_on_the_results": {"notes": ["The remaining notes are on the crystal's structure and ground state.", "In r²SCAN+rVV10, a gap as narrow as this crystal's is often half the real one, or less."]}, "run_times": {"this_property": ["Our DFT code, r²SCAN+rVV10 single point with Bader charges (12 atoms, 480 k-points, spin-polarised): 1.8 min on 16 vCPUs (AMD EPYC)."]}}